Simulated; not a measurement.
{"formula": "Mg7Si4O14(OH)2", "space_group": "C2", "property": "relaxed structure and ground state", "method": {"name": "PBEsol", "program": "dft", "in_general": "The crystal is relaxed with density functional theory in a plane-wave PAW code, using PBEsol, a GGA functional, with spin. DFT starts from a learned potential's guess (PET-MAD or PET-OMat) where that lies near the starting structure, and from the starting structure too where the guess goes far. A few collinear magnetic orders are tried wherever a moment survives, and the relaxation keeps the starting symmetry unless such an order lowers it. All this is at 0 K, for perfectly ordered crystals, without zero-point energy, spin–orbit coupling, a Hubbard U or long-range dispersion forces.", "caveats": ["Real hydrous wadsleyite has its Mg vacancies mostly on one site, at random, with H on the O beside them. This is an ordered model of it."]}, "values": {"volume_Å3_per_atom": 9.34, "density_g_per_cm3": 3.31, "formation_energy_eV_per_atom": -2.673, "band_gap_eV": 4.38, "least_direct_gap_eV": 4.38, "magnetic_order": "none"}, "structure": {"cell": {"a": 10.222, "b": 11.621, "c": 5.677, "beta": 126.56}, "sites": [["Mg", "2a", 0, 0, 0], ["Mg", "2a", 0, 0.2673, 0], ["Mg", "2b", 0, -0.0089, 0.5], ["Mg", "4c", 0.2213, 0.6331, 0.9803], ["Mg", "4c", 0.2273, 0.377, -0.0531], ["H", "4c", 0.0706, 0.1686, 0.4169], ["Si", "4c", 0.1373, 0.5042, 0.3812], ["Si", "4c", 0.1343, 0.7601, 0.3896], ["O", "4c", 0.0108, 0.3988, 0.2519], ["O", "4c", 0.0035, 0.8678, 0.2513], ["O", "4c", 0.0172, 0.1283, 0.766], ["O", "4c", 0.0341, 0.6318, 0.2862], ["O", "4c", 0.2493, 0.5058, 0.2587], ["O", "4c", 0.2516, 0.5082, 0.7444], ["O", "4c", 0.2442, 0.7524, 0.2696], ["O", "4c", 0.2475, 0.7588, 0.7517]], "relaxed_in": "PBEsol", "starting_structure": "a guess, made by putting two H in place of one Mg in eight in wadsleyite from the Crystallography Open Database", "before_relaxation": {"space_group": "C2", "cell": {"a": 10.033, "b": 11.438, "c": 5.7, "beta": 124.62}, "sites": [["Mg", "2a", 0, 0, 0], ["Mg", "2a", 0, 0.245, 0], ["Mg", "2b", 0, 0, 0.5], ["Mg", "4c", 0.2203, 0.6225, 0.9703], ["Mg", "4c", 0.25, 0.3725, 0], ["H", "4c", 0.0591, 0.1629, 0.3849], ["Si", "4c", 0.1331, 0.4923, 0.3831], ["Si", "4c", 0.1331, 0.7527, 0.3831], ["O", "4c", 0.0054, 0.3827, 0.2554], ["O", "4c", 0.0054, 0.8623, 0.2554], ["O", "4c", 0.0331, 0.1225, 0.7831], ["O", "4c", 0.0331, 0.6225, 0.2831], ["O", "4c", 0.2425, 0.4951, 0.2538], ["O", "4c", 0.2425, 0.4951, 0.7312], ["O", "4c", 0.2425, 0.7499, 0.2538], ["O", "4c", 0.2425, 0.7499, 0.7312]]}}, "notes_on_the_results": {"notes": ["Relaxed Mg₇Si₄O₁₄(OH)₂: space group C2, 29 atoms in the primitive cell, 9.34 Å³ per atom, 3.31 g/cm³", "Neighbours: Mg1 and Mg3 have 6 O at 2.03 to 2.13 Å [MgO₆ octahedron, angles 83 to 97°]. Mg2, Mg4 and Mg5 have 6 O at 2.00 to 2.27 Å [MgO₆ octahedron, uneven bonds, angles 79 to 108°]. H has 1 O at 1.00 Å, and faces 1 O at 1.92 Å (O–H···O 170°). Si1 and Si2 have 4 O at 1.61 to 1.71 Å [SiO₄ tetrahedron, angles 102 to 114°]. O1 and O7 have 1 Si at 1.61 to 1.63 Å and 2 Mg at 2.00 to 2.05 Å. O2, O5, O6 and O8 have 1 Si at 1.65 to 1.66 Å and 3 Mg at 2.01 to 2.27 Å. O3 has 1 H at 1.00 Å and 4 Mg at 2.07 to 2.16 Å. O4 has 2 Si at 1.70 and 1.71 Å (121° apart) and 1 Mg at 2.10 Å. The shortest Mg–Mg distance is 2.82 Å, Si–Si 2.98 Å and Mg–Si 3.13 Å.", "DFT ends in this structure both from the starting structure and from a learned potential's guess.", "Formation energy: −2.673 eV per atom, from hcp Mg (space group P6_3/mmc), H₂ molecules, Si (space group Fd-3m) and O₂ molecules.", "Magnetism: no moments survive from a start with parallel spins.", "Band gap (PBEsol): 4.38 eV, direct, at Γ."]}, "run_times": {"this_calculation": ["The learned potential PET-MAD, first guess at the structure, which DFT may not use (29 atoms): 25 s on 4 vCPUs (AMD EPYC).", "PBEsol single point, 2 runs (29 atoms, 36 k-points, spin-polarised): 32 to 34 s each on 4 vCPUs (Intel Xeon).", "PBEsol single point (29 atoms, 168 k-points): 19 s on 16 vCPUs (Intel Xeon).", "PBEsol relaxation (29 atoms, 36 k-points, 5 steps): 11 s on 16 vCPUs (Intel Xeon).", "PBEsol relaxation (29 atoms, 24 k-points, 6 steps): 11 s on 4 vCPUs (AMD EPYC).", "PBEsol single point with band energies (29 atoms, 36 k-points, bands at 64 k-points): 15 s on 16 vCPUs (AMD EPYC).", "PBEsol single point with band energies (29 atoms, 36 k-points, bands at 24 k-points): 24 s on 4 vCPUs (Intel Xeon).", "Together these used 20 vCPU-minutes."]}}